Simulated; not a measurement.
{"formula": "BaSeCl", "space_group": "Immm", "property": "electric field gradients and quadrupole couplings", "method": {"name": "r²SCAN+rVV10", "program": "dft", "known_error": "In our tests on 74 crystals, 83 quadrupole couplings of various elements lay typically 10% from the measured ones, and within 25% four times in five, though small ones can be far off."}, "notes": ["The gradients are for atoms at rest. Vzz is the tensor's principal value of largest size. A coupling is the size of eQVzz/h, for the isotope's tabulated quadrupole moment Q (Stone, IAEA, INDC(NDS)-0833, 2021).", "The remaining notes are on the crystal's structure and ground state.", "The gap in r²SCAN+rVV10 is typically 20 to 30% too narrow, by our tests."], "structure": {"cell": {"a": 4.596, "b": 5.783, "c": 15.043}, "sites": [["Ba", "4i", 0, 0, 0.3599], ["Se", "4g", 0, 0.2919, 0], ["Cl", "4j", 0.5, 0, 0.2197]], "relaxed_in": "r²SCAN+rVV10", "starting_structure": "a calculated one from the Alexandria database"}, "values": {"sites": {"Ba": {"Vzz_1e21_V_per_m2": 2.03, "asymmetry": 0.57, "isotope": "137Ba", "quadrupole_coupling_size_MHz": 11.6, "highest_NQR_line_MHz": 6.09}, "Se": {"Vzz_1e21_V_per_m2": 59.7, "asymmetry": 0.03}, "Cl": {"Vzz_1e21_V_per_m2": -0.71, "asymmetry": 0.68, "Vzz_axis": "along a", "isotope": "35Cl", "quadrupole_coupling_size_MHz": 1.4, "highest_NQR_line_MHz": 0.75}}}, "ground_state": {"method": "r²SCAN+rVV10", "program": "dft", "energy_above_hull_meV_per_atom": 26, "magnetic_order": "none"}, "notes_on_the_results": {"notes": ["By Löwdin's projections, Cl's p orbital along the axis of Vzz holds 1.84 electrons, and the two across it 1.82 each on average. These counts move charge from anions to cations, so they compare only between sites with like neighbours, and to about 0.03 electron. In our tests an imbalance of under 0.2 electron followed the gradient poorly."]}, "run_times": {"this_property": ["r²SCAN+rVV10 single point with electric field gradients (6 atoms, 200 k-points): 19 s on 4 vCPUs (Intel Xeon).", "r²SCAN+rVV10 single point (6 atoms, 200 k-points): 38 s on 4 vCPUs (Intel Xeon).", "Together these used 3.8 vCPU-minutes."]}}